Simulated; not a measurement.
{"material": "monolayer WSe₂ on Ir(110)", "family": "contacts to monolayer semiconductors", "design": {"channel": "WSe2", "contact": "Ir", "face": "(110)"}, "system": "monolayer WSe₂ on Ir(110)", "channel": "WSe₂", "contact": "Ir", "contact_structure": "fcc", "contact_face": "(110)", "method": "One unstrained sheet on a slab of the contact, relaxed in r²SCAN+rVV10 by our DFT code, with 0.1 eV of Gaussian smearing, from a structure that the learned potential PET-MAD had chosen and relaxed. The Fermi level and the electrostatic potential are from r²SCAN+rVV10 single points in our DFT code. The work of separation is from r²SCAN+rVV10 single points on the whole and its two parts, in our DFT code. The free sheet's HSE06 band edges, from our DFT code, with corrections for spin–orbit coupling and the k-mesh from r²SCAN+rVV10 in VASP 6.6.1 (our patched build), are placed by the electrostatic potential at the sheet's innermost atoms. The values are the cells' weighted mean. The sheet can shift the work function even of this contact's underside, so that is taken from a single point on each bare slab, with the contact's atoms left in place, in r²SCAN+rVV10 in our DFT code. The change in the vacuum level is counted from that bare underside too, so it includes any change that the sheet makes by moving the contact's top atoms.", "check_against_measurements": {"summary": "Against published spectra of 18 monolayers on clean conductors (such as those of Bruix et al.), hole barriers were 0.20 eV off (root mean square, and 0.64 at worst), and the change from one channel to another 0.13 eV off, while three monolayer transistors' electron barriers (Xing et al. and Liu et al.) were 0.16 to 0.63 eV under the calculated ones. The change from one contact to another is much less sure: in those spectra it was 0.23 eV off, no better than predicting no change (0.20), and in devices, mostly of thicker flakes that were calculated as one sheet, it was 0.34 eV off against 0.42, a gain that rests on one laboratory's series, with only 5 of 14 large calculated changes measured at half their size or more. One more measured contact gave no result, as its relaxation didn't settle. A later comparison, with one spectrum each of MoSSe, WSSe, PtTe₂, phosphorene, arsenene and PbI₂ (such as that of Sakano et al.), was worse: their hole barriers were 0.38 eV off (0.73 for phosphorene), and a change of channel 0.41 eV, against 0.73 for predicting none. Beyond those, only the dichalcogenides of Mo and W, PtSe₂, InSe and GaSe were compared. The other properties, the metallic compounds and most of the other contacts weren't.", "properties": {"electron barrier": {"bar": "missed, with an error of 0.23 eV in a change of contact in spectra, against 0.20 for predicting no change, though it met the bar in devices and, over all the spectra, for a change of channel", "least_change_taken_as_resolved": "0.45 eV"}, "hole barrier": {"bar": "missed, with an error of 0.23 eV in a change of contact in spectra, against 0.20 for predicting no change, though it met the bar in devices and, over all the spectra, for a change of channel", "least_change_taken_as_resolved": "0.45 eV"}}, "failed": {"a barrier's change between two contacts, against spectra": "an error in a change of 0.23 eV, against a bar of 0.40 and 0.20 for predicting no change, though it beat that against devices"}}, "limits": "This is an ideal, clean and static contact to an undoped sheet, unlike a metal that is evaporated straight onto one. The free sheet's edges are moved rigidly, which leaves out the contact's screening of the gap and the mixing of their states. Barriers read from transistors can be far lower. Only pure Fe, Co and Ni have spin, and no charge density wave is looked for, though a contact's free top layer can relax into one. A thin slab's work function and the change in its vacuum level swing with its thickness, and the sheet can settle differently on each slab. Here the two slabs' changes are 0.06 eV apart (1.2% of the work function).", "caution": "Some of these results are doubtful; see the notes after them.", "definitions": "The electron barrier is the sheet's conduction edge less the Fermi level, and the hole barrier the Fermi level less its valence edge. The spacing is between the two facing planes of atoms. The work of separation parts the two without letting either relax.", "free_sheet": {"structure": "2H", "lattice_A": [3.299, 3.299], "ionisation_energy_eV": 5.229, "electron_affinity_eV": 3.48}, "values": {"electron_barrier_eV": 0.947, "hole_barrier_eV": 0.802, "work_function_of_slab_underside_eV": 5.094, "vacuum_level_change_on_adding_sheet_eV": -0.698, "rigid_work_of_separation_J_per_m2": 1.315, "spacing_between_outer_planes_A": 2.371}, "cells": [{"contact_thickness": "6 planes", "contact_strains": [0.0398, -0.0308], "area_A2": 94.24, "weight": 0.5, "values": {"electron_barrier_eV": 0.907, "hole_barrier_eV": 0.842, "work_function_of_slab_underside_eV": 5.084, "vacuum_level_change_on_adding_sheet_eV": -0.728, "rigid_work_of_separation_J_per_m2": 1.375, "spacing_between_outer_planes_A": 2.374}, "largest_force_eV_per_A": 0.022, "structure_from_learned_potential": {"cell_A": [[-1.649, 8.57, 0.0], [-9.896, -5.714, 0.0], [0.0, 0.0, 26.31]], "symbols": ["W", "Se", "Se", "W", "Se", "Se", "W", "Se", "Se", "W", "Se", "Se", "W", "Se", "Se", "W", "Se", "Se", "W", "Se", "Se", "W", "Se", "Se", "W", "Se", "Se", "W", "Se", "Se", "Ir", "Ir", "Ir", "Ir", "Ir", "Ir", "Ir", "Ir", "Ir", "Ir", "Ir", "Ir", "Ir", "Ir", "Ir", "Ir", "Ir", "Ir", "Ir", "Ir", "Ir", "Ir", "Ir", "Ir", "Ir", "Ir", "Ir", "Ir", "Ir", "Ir", "Ir", "Ir", "Ir", "Ir", "Ir", "Ir", "Ir", "Ir", "Ir", "Ir", "Ir", "Ir", "Ir", "Ir", "Ir", "Ir", "Ir", "Ir", "Ir", "Ir", "Ir", "Ir", "Ir", "Ir"], "positions_A": [[-18.884, -1.622, 17.571], [-18.855, 0.266, 19.283], [-18.879, 0.297, 15.965], [-20.514, 1.225, 17.644], [-20.506, 3.156, 19.289], [-20.484, 3.087, 15.935], [-15.574, -1.566, 17.545], [-15.564, 0.31, 19.25], [-15.599, 0.396, 15.908], [-17.228, 1.278, 17.619], [-17.222, 3.187, 19.286], [-17.221, 3.183, 15.965], [-18.871, 4.111, 17.604], [-18.86, 6.035, 19.23], [-18.899, 6.027, 15.858], [-13.936, 1.305, 17.585], [-13.935, 3.18, 19.285], [-13.951, 3.202, 15.912], [-15.57, 4.143, 17.607], [-15.583, 6.062, 19.247], [-15.52, 6.066, 15.924], [-10.605, 1.223, 17.589], [-10.627, 3.139, 19.25], [-10.68, 3.114, 15.929], [-12.294, 4.121, 17.605], [-12.272, 6.003, 19.31], [-12.207, 5.992, 15.931], [-13.881, 6.969, 17.607], [-13.924, 8.887, 19.257], [-13.927, 8.874, 15.961], [-2.376, 6.028, 13.528], [-6.989, 4.435, 13.482], [-3.185, 3.451, 13.53], [-7.674, 1.946, 13.49], [-3.793, 0.894, 13.497], [0.072, 0.034, 13.53], [-8.448, -0.559, 13.522], [-4.543, -1.647, 13.514], [-9.212, -3.112, 13.509], [-2.262, -0.807, 12.264], [-6.891, -2.364, 12.28], [-4.668, 5.23, 12.257], [-9.264, 3.669, 12.274], [-5.403, 2.682, 12.276], [-1.556, 1.746, 12.287], [-9.99, 1.116, 12.257], [-6.125, 0.146, 12.282], [-0.85, 4.295, 12.264], [-3.849, 0.952, 10.926], [-8.43, -0.635, 10.926], [-4.582, -1.587, 10.926], [-9.163, -3.174, 10.926], [-6.964, 4.444, 10.926], [-3.116, 3.492, 10.926], [-1.649, 8.57, 10.926], [-7.697, 1.904, 10.926], [-2.382, 6.031, 10.926], [-5.406, 2.698, 9.556], [-9.988, 1.111, 9.556], [-6.139, 0.159, 9.556], [-0.825, 4.285, 9.556], [-6.872, -2.381, 9.556], [-4.673, 5.238, 9.556], [-1.558, 1.746, 9.556], [-9.255, 3.65, 9.556], [-2.291, -0.794, 9.556], [-6.964, 4.444, 8.164], [0.0, 0.0, 8.164], [-7.697, 1.904, 8.164], [-2.382, 6.031, 8.164], [-8.43, -0.635, 8.164], [-4.582, -1.587, 8.164], [-3.116, 3.492, 8.164], [-9.163, -3.174, 8.164], [-3.849, 0.952, 8.164], [-6.872, -2.381, 7.0], [-1.558, 1.746, 7.0], [-9.255, 3.65, 7.0], [-2.291, -0.794, 7.0], [-9.988, 1.111, 7.0], [-6.139, 0.159, 7.0], [-4.673, 5.238, 7.0], [-0.825, 4.285, 7.0], [-5.406, 2.698, 7.0]]}, "structure_after_dft": {"cell_A": [[-1.649, 8.57, 0.0], [-9.896, -5.714, 0.0], [0.0, 0.0, 26.31]], "symbols": ["W", "Se", "Se", "W", "Se", "Se", "W", "Se", "Se", "W", "Se", "Se", "W", "Se", "Se", "W", "Se", "Se", "W", "Se", "Se", "W", "Se", "Se", "W", "Se", "Se", "W", "Se", "Se", "Ir", "Ir", "Ir", "Ir", "Ir", "Ir", "Ir", "Ir", "Ir", "Ir", "Ir", "Ir", "Ir", "Ir", "Ir", "Ir", "Ir", "Ir", "Ir", "Ir", "Ir", "Ir", "Ir", "Ir", "Ir", "Ir", "Ir", "Ir", "Ir", "Ir", "Ir", "Ir", "Ir", "Ir", "Ir", "Ir", "Ir", "Ir", "Ir", "Ir", "Ir", "Ir", "Ir", "Ir", "Ir", "Ir", "Ir", "Ir", "Ir", "Ir", "Ir", "Ir", "Ir", "Ir"], "positions_A": [[-18.875, -1.612, 17.539], [-18.844, 0.259, 19.267], [-18.892, 0.298, 15.913], [-20.505, 1.206, 17.635], [-20.495, 3.157, 19.245], [-20.465, 3.05, 15.907], [-15.576, -1.568, 17.494], [-15.566, 0.31, 19.197], [-15.597, 0.42, 15.872], [-17.243, 1.283, 17.59], [-17.222, 3.183, 19.26], [-17.222, 3.179, 15.912], [-18.85, 4.106, 17.573], [-18.851, 6.039, 19.183], [-18.897, 6.027, 15.798], [-13.926, 1.311, 17.556], [-13.947, 3.181, 19.253], [-13.946, 3.204, 15.873], [-15.578, 4.134, 17.573], [-15.592, 6.066, 19.198], [-15.484, 6.073, 15.89], [-10.603, 1.221, 17.559], [-10.619, 3.142, 19.208], [-10.696, 3.109, 15.894], [-12.301, 4.124, 17.591], [-12.27, 5.998, 19.294], [-12.196, 5.987, 15.902], [-13.868, 6.973, 17.591], [-13.922, 8.895, 19.223], [-13.909, 8.868, 15.913], [-2.376, 6.018, 13.522], [-6.984, 4.424, 13.479], [-3.214, 3.43, 13.534], [-7.681, 1.951, 13.486], [-3.824, 0.883, 13.493], [0.091, 0.041, 13.536], [-8.454, -0.555, 13.536], [-4.55, -1.659, 13.524], [-9.195, -3.115, 13.508], [-2.27, -0.805, 12.281], [-6.892, -2.362, 12.306], [-4.661, 5.228, 12.269], [-9.267, 3.67, 12.274], [-5.404, 2.68, 12.276], [-1.559, 1.747, 12.302], [-9.994, 1.119, 12.269], [-6.131, 0.143, 12.305], [-0.831, 4.296, 12.284], [-3.849, 0.952, 10.919], [-8.43, -0.635, 10.919], [-4.582, -1.587, 10.919], [-9.163, -3.174, 10.919], [-6.964, 4.444, 10.919], [-3.116, 3.492, 10.919], [-1.649, 8.57, 10.919], [-7.697, 1.904, 10.919], [-2.382, 6.031, 10.919], [-5.406, 2.698, 9.609], [-9.988, 1.111, 9.609], [-6.139, 0.159, 9.609], [-0.825, 4.285, 9.609], [-6.872, -2.381, 9.609], [-4.673, 5.238, 9.609], [-1.558, 1.746, 9.609], [-9.255, 3.65, 9.609], [-2.291, -0.794, 9.609], [-6.964, 4.444, 8.17], [0.0, 0.0, 8.17], [-7.697, 1.904, 8.17], [-2.382, 6.031, 8.17], [-8.43, -0.635, 8.17], [-4.582, -1.587, 8.17], [-3.116, 3.492, 8.17], [-9.163, -3.174, 8.17], [-3.849, 0.952, 8.17], [-6.872, -2.381, 7.044], [-1.558, 1.746, 7.044], [-9.255, 3.65, 7.044], [-2.291, -0.794, 7.044], [-9.988, 1.111, 7.044], [-6.139, 0.159, 7.044], [-4.673, 5.238, 7.044], [-0.825, 4.285, 7.044], [-5.406, 2.698, 7.044]]}}, {"contact_thickness": "7 planes", "contact_strains": [0.0398, -0.0308], "area_A2": 94.24, "weight": 0.5, "values": {"electron_barrier_eV": 0.988, "hole_barrier_eV": 0.762, "work_function_of_slab_underside_eV": 5.104, "vacuum_level_change_on_adding_sheet_eV": -0.668, "rigid_work_of_separation_J_per_m2": 1.255, "spacing_between_outer_planes_A": 2.367}, "largest_force_eV_per_A": 0.016, "structure_from_learned_potential": {"cell_A": [[-1.649, 8.57, 0.0], [-9.896, -5.714, 0.0], [0.0, 0.0, 27.695]], "symbols": ["W", "Se", "Se", "W", "Se", "Se", "W", "Se", "Se", "W", "Se", "Se", "W", "Se", "Se", "W", "Se", "Se", "W", "Se", "Se", "W", "Se", "Se", "W", "Se", "Se", "W", "Se", "Se", "Ir", "Ir", "Ir", "Ir", "Ir", "Ir", "Ir", "Ir", "Ir", "Ir", "Ir", "Ir", "Ir", "Ir", "Ir", "Ir", "Ir", "Ir", "Ir", "Ir", "Ir", "Ir", "Ir", "Ir", "Ir", "Ir", "Ir", "Ir", "Ir", "Ir", "Ir", "Ir", "Ir", "Ir", "Ir", "Ir", "Ir", "Ir", "Ir", "Ir", "Ir", "Ir", "Ir", "Ir", "Ir", "Ir", "Ir", "Ir", "Ir", "Ir", "Ir", "Ir", "Ir", "Ir", "Ir", "Ir", "Ir", "Ir", "Ir", "Ir", "Ir", "Ir", "Ir"], "positions_A": [[-9.335, -2.839, 18.993], [-9.35, -0.921, 20.636], [-9.29, -0.918, 17.309], [-10.989, 0.022, 18.933], [-10.979, 1.899, 20.636], [-11.012, 1.981, 17.293], [-6.058, -2.859, 18.99], [-6.039, -0.975, 20.695], [-5.981, -0.985, 17.321], [-7.653, -0.01, 18.994], [-7.691, 1.907, 20.644], [-7.693, 1.893, 17.346], [-9.351, 2.893, 18.971], [-9.349, 4.769, 20.67], [-9.362, 4.79, 17.302], [-4.386, -0.039, 19.027], [-4.377, 1.89, 20.674], [-4.357, 1.825, 17.319], [-6.022, 2.816, 18.974], [-6.041, 4.731, 20.637], [-6.092, 4.707, 17.312], [-1.096, 0.01, 19.002], [-1.091, 1.918, 20.67], [-1.089, 1.916, 17.351], [-2.741, 2.844, 18.989], [-2.73, 4.767, 20.616], [-2.766, 4.76, 17.248], [-4.401, 5.682, 18.957], [-4.374, 7.572, 20.667], [-4.399, 7.602, 17.351], [-2.408, 6.025, 14.865], [-6.904, 4.478, 14.917], [-3.092, 3.53, 14.871], [-7.69, 1.902, 14.913], [-3.856, 1.022, 14.908], [0.031, -0.054, 14.899], [-8.488, -0.674, 14.916], [-4.619, -1.528, 14.895], [-9.117, -3.229, 14.881], [-2.312, -0.776, 13.668], [-6.87, -2.38, 13.677], [-4.685, 5.255, 13.664], [-9.224, 3.638, 13.652], [-5.405, 2.703, 13.643], [-1.54, 1.732, 13.669], [-9.984, 1.103, 13.642], [-6.164, 0.167, 13.652], [-0.819, 4.271, 13.666], [-3.849, 0.952, 12.276], [-8.43, -0.635, 12.276], [-4.582, -1.587, 12.276], [-9.163, -3.174, 12.276], [-6.964, 4.444, 12.276], [-3.116, 3.492, 12.276], [-1.649, 8.57, 12.276], [-7.697, 1.904, 12.276], [-2.382, 6.031, 12.276], [-5.406, 2.698, 10.931], [-9.988, 1.111, 10.931], [-6.139, 0.159, 10.931], [-0.825, 4.285, 10.931], [-6.872, -2.381, 10.931], [-4.673, 5.238, 10.931], [-1.558, 1.746, 10.931], [-9.255, 3.65, 10.931], [-2.291, -0.794, 10.931], [-6.964, 4.444, 9.587], [0.0, 0.0, 9.587], [-7.697, 1.904, 9.587], [-2.382, 6.031, 9.587], [-8.43, -0.635, 9.587], [-4.582, -1.587, 9.587], [-3.116, 3.492, 9.587], [-9.163, -3.174, 9.587], [-3.849, 0.952, 9.587], [-6.872, -2.381, 8.196], [-1.558, 1.746, 8.196], [-9.255, 3.65, 8.196], [-2.291, -0.794, 8.196], [-9.988, 1.111, 8.196], [-6.139, 0.159, 8.196], [-4.673, 5.238, 8.196], [-0.825, 4.285, 8.196], [-5.406, 2.698, 8.196], [-8.43, -0.635, 7.0], [-3.116, 3.492, 7.0], [-9.163, -3.174, 7.0], [-3.849, 0.952, 7.0], [-11.546, 2.857, 7.0], [-7.697, 1.904, 7.0], [-4.582, -1.587, 7.0], [-2.382, 6.031, 7.0], [-6.964, 4.444, 7.0]]}, "structure_after_dft": {"cell_A": [[-1.649, 8.57, 0.0], [-9.896, -5.714, 0.0], [0.0, 0.0, 27.695]], "symbols": ["W", "Se", "Se", "W", "Se", "Se", "W", "Se", "Se", "W", "Se", "Se", "W", "Se", "Se", "W", "Se", "Se", "W", "Se", "Se", "W", "Se", "Se", "W", "Se", "Se", "W", "Se", "Se", "Ir", "Ir", "Ir", "Ir", "Ir", "Ir", "Ir", "Ir", "Ir", "Ir", "Ir", "Ir", "Ir", "Ir", "Ir", "Ir", "Ir", "Ir", "Ir", "Ir", "Ir", "Ir", "Ir", "Ir", "Ir", "Ir", "Ir", "Ir", "Ir", "Ir", "Ir", "Ir", "Ir", "Ir", "Ir", "Ir", "Ir", "Ir", "Ir", "Ir", "Ir", "Ir", "Ir", "Ir", "Ir", "Ir", "Ir", "Ir", "Ir", "Ir", "Ir", "Ir", "Ir", "Ir", "Ir", "Ir", "Ir", "Ir", "Ir", "Ir", "Ir", "Ir", "Ir"], "positions_A": [[-9.344, -2.85, 18.956], [-9.357, -0.922, 20.585], [-9.264, -0.912, 17.273], [-10.994, 0.02, 18.888], [-10.982, 1.899, 20.585], [-11.011, 1.996, 17.251], [-6.064, -2.862, 18.964], [-6.038, -0.988, 20.667], [-5.968, -0.996, 17.275], [-7.642, -0.013, 18.971], [-7.691, 1.91, 20.604], [-7.676, 1.885, 17.3], [-9.345, 2.895, 18.936], [-9.359, 4.767, 20.63], [-9.367, 4.791, 17.25], [-4.38, -0.061, 19.009], [-4.371, 1.884, 20.628], [-4.343, 1.791, 17.288], [-6.021, 2.812, 18.945], [-6.037, 4.733, 20.592], [-6.1, 4.697, 17.273], [-1.107, 0.01, 18.968], [-1.091, 1.909, 20.639], [-1.095, 1.912, 17.297], [-2.727, 2.836, 18.959], [-2.724, 4.768, 20.574], [-2.762, 4.751, 17.192], [-4.392, 5.689, 18.924], [-4.366, 7.564, 20.643], [-4.411, 7.597, 17.293], [-2.404, 6.015, 14.858], [-6.906, 4.478, 14.924], [-3.099, 3.542, 14.87], [-7.696, 1.892, 14.91], [-3.852, 1.024, 14.924], [0.009, -0.064, 14.914], [-8.495, -0.69, 14.922], [-4.607, -1.528, 14.907], [-9.142, -3.242, 14.889], [-2.322, -0.775, 13.684], [-6.872, -2.38, 13.68], [-4.695, 5.258, 13.654], [-9.226, 3.64, 13.657], [-5.405, 2.707, 13.64], [-1.538, 1.732, 13.682], [-9.981, 1.102, 13.639], [-6.153, 0.169, 13.659], [-0.814, 4.268, 13.656], [-3.849, 0.952, 12.277], [-8.43, -0.635, 12.277], [-4.582, -1.587, 12.277], [-9.163, -3.174, 12.277], [-6.964, 4.444, 12.277], [-3.116, 3.492, 12.277], [-1.649, 8.57, 12.277], [-7.697, 1.904, 12.277], [-2.382, 6.031, 12.277], [-5.406, 2.698, 10.946], [-9.988, 1.111, 10.946], [-6.139, 0.159, 10.946], [-0.825, 4.285, 10.946], [-6.872, -2.381, 10.946], [-4.673, 5.238, 10.946], [-1.558, 1.746, 10.946], [-9.255, 3.65, 10.946], [-2.291, -0.794, 10.946], [-6.964, 4.444, 9.625], [0.0, 0.0, 9.625], [-7.697, 1.904, 9.625], [-2.382, 6.031, 9.625], [-8.43, -0.635, 9.625], [-4.582, -1.587, 9.625], [-3.116, 3.492, 9.625], [-9.163, -3.174, 9.625], [-3.849, 0.952, 9.625], [-6.872, -2.381, 8.203], [-1.558, 1.746, 8.203], [-9.255, 3.65, 8.203], [-2.291, -0.794, 8.203], [-9.988, 1.111, 8.203], [-6.139, 0.159, 8.203], [-4.673, 5.238, 8.203], [-0.825, 4.285, 8.203], [-5.406, 2.698, 8.203], [-8.43, -0.635, 7.042], [-3.116, 3.492, 7.042], [-9.163, -3.174, 7.042], [-3.849, 0.952, 7.042], [-11.546, 2.857, 7.042], [-7.697, 1.904, 7.042], [-4.582, -1.587, 7.042], [-2.382, 6.031, 7.042], [-6.964, 4.444, 7.042]]}}], "notes_on_the_results": {"notes": ["the sheet is chemically bound, by over 1 J/m², so mixed states may lie in its gap, and the barriers only say where the free sheet's edges would lie"]}, "run_times": ["starting structure from the learned potential PET-MAD, 2 runs (84 to 93 atoms): 53 to 68 s each on 16 vCPUs (AMD EPYC, Intel Xeon).", "r²SCAN+rVV10 relaxation in our DFT code, 2 runs (84 to 93 atoms): 767 to 872 s each on 16 vCPUs (Intel Xeon).", "r²SCAN+rVV10 single point in our DFT code, 2 runs (84 to 93 atoms): 134 to 205 s each on 60 vCPUs (AMD EPYC, Intel Xeon).", "r²SCAN+rVV10 single points on the whole and its two parts in our DFT code, 2 runs (84 to 93 atoms): 300 to 319 s each on 16 vCPUs (AMD EPYC, Intel Xeon).", "single point in r²SCAN+rVV10, in our DFT code, 2 runs (54 to 63 atoms): 118 to 468 s each on 16 vCPUs (Intel Xeon)."]}